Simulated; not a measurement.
{"formula": "SiAs4Se8", "space_group": "F-43m", "property": "piezoelectric response", "method": {"name": "r²SCAN+rVV10, from the Berry phases and stresses of strained cells, the Born charges and the vibrations at Γ, at 0 K, with the response to a field in r²SCAN", "program": "dft", "known_error": "In our tests of r²SCAN on three crystals like wurtzite, d₃₃ was 2 to 20% from the measured one, and a soft crystal's coefficients, or those whose electrons' and atoms' parts largely cancel, can be much further off."}, "notes": ["The coefficients are the independent ones of one domain, in Voigt's notation, with x along a and y in the plane of a and b. e is for a held strain, and d for a free crystal."], "caution": "The crystal's structure or ground state is in some doubt; see the notes after the results.", "values": {"largest_longitudinal_e_C_per_m2": 0.33, "largest_longitudinal_d_pC_per_N": 15.1, "largest_shear_d_pC_per_N": 26.1, "size_of_hydrostatic_d_pC_per_N": 0.0, "largest_longitudinal_g_mV_m_per_N": 60.3, "largest_thickness_coupling_k2_percent": 0.8, "largest_shear_thickness_coupling_k2_percent": 3.0, "largest_clamped_film_e31f_C_per_m2": 0.36, "largest_harvesting_figure_GPa": 0.5, "e_C_per_m2": {"e14": -0.28}, "d_pC_per_N": {"d14": -26.1}, "elastic_constants_GPa": {"C11": 47.4, "C12": 37.8, "C44": 10.9}}, "structure": {"cell": {"a": 10.911}, "sites": [["Si", "4a", 0, 0, 0], ["As", "16e", 0.3853, 0.3853, 0.3853], ["Se", "16e", 0.1207, 0.1207, 0.1207], ["Se", "16e", 0.6193, 0.6193, 0.6193]], "relaxed_in": "r²SCAN+rVV10", "starting_structure": "a calculated one from the Open Quantum Materials Database"}, "ground_state": {"method": "r²SCAN+rVV10", "program": "dft", "energy_above_hull_meV_per_atom": 49, "magnetic_order": "none"}, "notes_on_the_results": {"notes": ["The longitudinal e is largest in size along [111], at −0.33 C/m². Of that, −0.34 comes from the electrons with the atoms held, and +0.01 from the atoms' shifts.", "A plate's most nearly longitudinal thickness vibration has a coupling k² of up to 0.8%, with the plate's normal along [111]. Along it, the static permittivity with the cell held is 27.4, and the stiffness against stretching is 55 GPa. A shear thickness vibration's k² is up to 3.0%, with the normal along [110]. Its motion is along (x, y, z) = (0.00, 0.00, 1.00), with an e of 0.28 C/m² in size and a stiffness at zero field of 10.9 GPa. The static permittivity along that normal is 27.4.", "In a film that its substrate holds in the plane, the transverse coefficient e₃₁,f, which is the charge on its faces for a stretch in the plane, is up to 0.36 C/m² in size, with the film's normal along [111]. With that normal, e₃₁,f is +0.36 C/m² for any stretch in the plane. Of the +0.36, +0.37 comes from the electrons with the atoms held, and −0.01 from the atoms' shifts. The harvesting figure e₃₁,f²/ε is up to 0.5 GPa, with the normal along [111], where the film's relative permittivity is 27.6.", "In size, the largest longitudinal d is 15.1 pC/N, along [111]. The largest voltage coefficient g of a plate with electrodes on its faces, which is d over the free crystal's permittivity, both along its normal, is 60.3 mV m/N, along [111]. The largest shear coefficient of any cut is 26.1 pC/N in size, with the field along [001], and the shear in the plane normal to the field. The crystal isn't polar, so an equal pressure on all sides gives no polarisation.", "The remaining notes are on the crystal's structure and ground state.", "At its size, the gap in r²SCAN+rVV10 is typically 20 to 40% too narrow, by our tests, and can be under half the real one."]}, "run_times": {"this_property": ["r²SCAN+rVV10 finite-difference Γ-point phonons with their ground state (13 atoms, 4×4×4 k-mesh): 46 s on 16 vCPUs (AMD EPYC).", "r²SCAN DFPT permittivity and Born charges with their ground state (13 atoms, 4×4×4 k-mesh, 6×6×6 k-mesh for the density and further k-points of its own for the field's response): 38 s on 16 vCPUs (AMD EPYC).", "r²SCAN+rVV10 single point with Berry-phase polarisation, 3 runs (13 atoms, 5×5×5 k-mesh): 70 s to 2.3 min each on 4 vCPUs (AMD EPYC), summing to 5.7 min.", "Together these used 45 vCPU-minutes."]}}